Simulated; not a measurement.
{"property": "binding energies and charge levels of a defect pair", "host": "β-Si₃N₄", "formula": "Si3N4", "space_group": "P6_3/m", "defect": "Hf on a site of Si next to a vacancy of N", "symbol": "Hf_Si–v_N", "method": "The defects' values and the gaps are calculated by DFT, and not measured. The main ones are the hybrid HSE06's, with PBE0's and r²SCAN's beside them where those were obtained. The program is the DFT code, a plane-wave PAW code, at 420 eV, with one mean-value k-point in each supercell. In every functional the cell is held at r²SCAN's lattice, and the host's sites and the distances between them are r²SCAN's. At each charge r²SCAN relaxed many starts in the small cell (sites, bonds made or broken, spins and random moves), and the best of those in the main cell. HSE06 then relaxed the best few at the charges that might be stable, with further starts where a carrier might settle on one atom. PBE0, whose gap is wider, relaxed HSE06's lowest states again. Charged cells have Kumagai and Oba's correction (Phys. Rev. B 89, 195205), by our own code, with the static permittivity. Band edges are the perfect crystal's in the same functional, a hybrid's from a coarse mesh plus r²SCAN's change to a fine one, and they aren't shifted to the measured gap. As a check of the size, r²SCAN's lowest structures were relaxed again in the large cell. There is no spin–orbit coupling, dispersion term or vibrational energy. Each run's spin is collinear and fixed. Open shells with no net spin were tried only on dangling bonds in a covalent crystal, or where some moments had turned over by themselves. Holes on separate anions were mostly tried only with parallel spins, so their net spin is undecided.", "known_error": "Against 60 measured levels of pairs, most of them in Si and none a deep one in an oxide, this method's HSE06 missed by 0.09 eV on average and by at most 0.42, so close levels or spins may be in the wrong order, and 14 of the 60 came out metastable or at or beyond a band's edge. Against 18 measured binding energies HSE06 missed by 0.21 eV on average and by at most 0.74, nearly always binding too strongly. Other functionals' values weren't checked against measurements. Levels in wide-gap oxides and nitrides are probably less sure, since they move with the share of exact exchange. The large cell moved about 95% of r²SCAN's levels and bindings by 0.09 eV or less, though it tends to move a layered host's further. Searching 61 defects again, with three times the random moves, found a lower state in HSE06 for 5 of them, by 0.2 to 0.5 eV, and at 7 of 183 stable charges.", "definitions": "The two parts are nearest neighbours of their kinds of site, and an interstitial lies beside its partner or on an atom beside it. A binding energy is the separate parts' energy less the pair's, so it's positive where they attract. At a fixed charge the parts share it in the cheapest way that their counted states allow, which may leave a hole (h⁺) or an electron (e⁻) to the crystal. At a given Fermi level each has its own stable charge, and electrons come and go at that level. A neutral defect is the lowest of its neutral state and its charged ones with their carriers given to the crystal, at the band's edge or self-trapped. Each charge has the lowest sites, shape and spin that were found for it, so a level may join states on unlike sites. Levels are thermodynamic. Stable charges, structures and unlabelled values are HSE06's. A level at or just beyond an edge is of a localised state, and may lie inside the real gap, above all where HSE06's is too narrow. Another functional's values are for the same charges, from its own valence band, and may lie outside its own gap. They're left out where no such state was obtained in it, or its lowest isn't counted. A state isn't counted if a carrier has over 30% of its weight spread on the far half of the atoms, so shallow, hydrogen-like levels are missing, and such a donor or acceptor shows as charged across the gap. Nor is one in which the host breaks down at an extreme charge, by joining its anions with more holes than the parts bring or by further atoms leaving their sites, though most that have a milder charge's shape do count, as do most pairs with v_O at +2. Such states weren't searched in full. A state's energy is its cell's less the perfect cell's, with its electrons exchanged at the valence band's top and no reservoir for its atoms. Its nearest atoms are in Å from its middle. An atom's moment is the spin in its share of the cell, which can be a neighbour's dangling bond's. A small v is a vacancy.", "notes_with_values_in_HSE06_unless_they_name_another_method": ["Some of these results are doubtful; see the notes after them."], "band_gap_eV": {"HSE06": 5.78, "PBE0": 6.54, "r2SCAN": 4.99}, "binding_energies": {"at_fixed_charge": [{"reaction": "Hf_Si(0) + v_N(+3) → Hf_Si–v_N(+3)", "binding_eV": {"HSE06": 1.0, "PBE0": 1.0, "r2SCAN": 1.06, "r2SCAN_in_the_large_cell": 1.19}}, {"reaction": "Hf_Si(0) + v_N(+1) → Hf_Si–v_N(+1)", "binding_eV": {"HSE06": 1.57, "PBE0": 1.57, "r2SCAN": 1.55, "r2SCAN_in_the_large_cell": 1.56}}, {"reaction": "Hf_Si(0) + v_N(0) → Hf_Si–v_N(0)", "binding_eV": {"HSE06": 2.27, "PBE0": 2.28, "r2SCAN": 2.23, "r2SCAN_in_the_large_cell": 2.24}}, {"reaction": "Hf_Si(0) + v_N(-1) → Hf_Si–v_N(-1)", "binding_eV": {"HSE06": 2.33, "PBE0": 2.34, "r2SCAN": 2.29, "r2SCAN_in_the_large_cell": 2.29}}, {"reaction": "Hf_Si(-1) + v_N(-1) → Hf_Si–v_N(-2)", "binding_eV": {"HSE06": 2.25, "PBE0": 2.26, "r2SCAN": 2.19, "r2SCAN_in_the_large_cell": 2.16}}, {"reaction": "Hf_Si(-1) + v_N(-2) → Hf_Si–v_N(-3)", "binding_eV": {"HSE06": 1.8, "PBE0": 1.81, "r2SCAN": 1.69, "r2SCAN_in_the_large_cell": 1.64}}], "by_fermi_level_in_HSE06": [{"fermi_level": "the valence band's top", "reaction": "Hf_Si(0) + v_N(+3) → Hf_Si–v_N(+3)", "binding_eV": {"HSE06": 1.0}}, {"fermi_level": "mid-gap", "reaction": "Hf_Si(0) + v_N(0) → Hf_Si–v_N(0)", "binding_eV": {"HSE06": 2.27}}, {"fermi_level": "the conduction band's bottom", "reaction": "Hf_Si(-2) + v_N(-3) → Hf_Si–v_N(-3) + 2 e⁻", "binding_eV": {"HSE06": 0.72}}], "between_neutral_defects_in_HSE06": {"binding_eV": {"HSE06": 2.27}, "with_their_carriers_in_the_crystal": []}}, "stable_charges_in_HSE06": [3, 1, 0, -1, -2, -3], "charge_transition_levels": [{"transition": "(+3/+1)", "above_valence_band_eV": {"HSE06": 0.27, "PBE0": 0.65, "r2SCAN": -0.36, "r2SCAN_in_the_large_cell": -0.28}, "below_conduction_band_in_HSE06_eV": 5.5}, {"transition": "(+1/0)", "above_valence_band_eV": {"HSE06": 2.15, "PBE0": 2.53, "r2SCAN": 1.54, "r2SCAN_in_the_large_cell": 1.53}, "below_conduction_band_in_HSE06_eV": 3.63}, {"transition": "(0/-1)", "above_valence_band_eV": {"HSE06": 2.94, "PBE0": 3.32, "r2SCAN": 2.41, "r2SCAN_in_the_large_cell": 2.42}, "below_conduction_band_in_HSE06_eV": 2.84}, {"transition": "(-1/-2)", "above_valence_band_eV": {"HSE06": 4.82, "PBE0": 5.21, "r2SCAN": 4.18, "r2SCAN_in_the_large_cell": 4.23}, "below_conduction_band_in_HSE06_eV": 0.96}, {"transition": "(-2/-3)", "above_valence_band_eV": {"HSE06": 5.49, "PBE0": 5.89, "r2SCAN": 4.84, "r2SCAN_in_the_large_cell": 4.87}, "below_conduction_band_in_HSE06_eV": 0.28}], "levels_of_metastable_charges_between": [{"transition": "(+3/+2)", "above_valence_band_eV": {"HSE06": 0.42, "r2SCAN": -0.28}, "below_conduction_band_in_HSE06_eV": 5.36}, {"transition": "(+2/+1)", "above_valence_band_eV": {"HSE06": 0.13, "r2SCAN": -0.45}, "below_conduction_band_in_HSE06_eV": 5.65}], "parts_alone": {"Hf_Si": {"stable_charges_in_HSE06": [0, -1, -2], "charge_transition_levels": [{"transition": "(0/-1)", "above_valence_band_eV": {"HSE06": 4.73, "PBE0": 5.12, "r2SCAN": 4.09, "r2SCAN_in_the_large_cell": 4.1}, "below_conduction_band_in_HSE06_eV": 1.04}, {"transition": "(-1/-2)", "above_valence_band_eV": {"HSE06": 5.06, "PBE0": 5.44, "r2SCAN": 4.46, "r2SCAN_in_the_large_cell": 4.47}, "below_conduction_band_in_HSE06_eV": 0.72}]}, "v_N": {"stable_charges_in_HSE06": [3, 1, 0, -1, -2, -3], "charge_transition_levels": [{"transition": "(+3/+1)", "above_valence_band_eV": {"HSE06": 0.55, "PBE0": 0.94, "r2SCAN": -0.11, "r2SCAN_in_the_large_cell": -0.09}, "below_conduction_band_in_HSE06_eV": 5.22}, {"transition": "(+1/0)", "above_valence_band_eV": {"HSE06": 2.85, "PBE0": 3.23, "r2SCAN": 2.21, "r2SCAN_in_the_large_cell": 2.21}, "below_conduction_band_in_HSE06_eV": 2.93}, {"transition": "(0/-1)", "above_valence_band_eV": {"HSE06": 3.01, "PBE0": 3.39, "r2SCAN": 2.47, "r2SCAN_in_the_large_cell": 2.47}, "below_conduction_band_in_HSE06_eV": 2.77}, {"transition": "(-1/-2)", "above_valence_band_eV": {"HSE06": 5.05, "PBE0": 5.44, "r2SCAN": 4.34, "r2SCAN_in_the_large_cell": 4.34}, "below_conduction_band_in_HSE06_eV": 0.73}, {"transition": "(-2/-3)", "above_valence_band_eV": {"HSE06": 5.42, "PBE0": 5.81, "r2SCAN": 4.84, "r2SCAN_in_the_large_cell": 4.86}, "below_conduction_band_in_HSE06_eV": 0.36}], "levels_of_metastable_charges_between": [{"transition": "(+3/+2)", "above_valence_band_eV": {"HSE06": 1.06, "PBE0": 1.45, "r2SCAN": 0.28, "r2SCAN_in_the_large_cell": 0.32}, "below_conduction_band_in_HSE06_eV": 4.71}, {"transition": "(+2/+1)", "above_valence_band_eV": {"HSE06": 0.05, "PBE0": 0.43, "r2SCAN": -0.51, "r2SCAN_in_the_large_cell": -0.51}, "below_conduction_band_in_HSE06_eV": 5.73}]}}, "states": [{"method": "HSE06", "charge": 3, "stable_for_fermi_levels_eV": [0.0, 0.27], "net_spin_μB": 0, "structure": "One Hf lies 0.45 Å from a 4-fold site of Si, with 6 N at 1.98 to 2.95 Å. A 3-fold site of N is empty, 1.29 Å from the Hf.", "energy_eV": {"HSE06": -14700.138}, "of_which_Kumagai_Oba_correction_eV": 2.33, "nearest_atoms": ["Hf -0.12 -0.63 0.00", "N -0.98 -1.57 1.52", "N -0.98 -1.57 -1.52", "N 1.57 -1.71 0.00", "Si -2.01 2.30 0.00", "Si 2.64 1.68 0.00"], "next_state_found": {"method": "HSE06", "higher_by_eV": {"HSE06": 0.06}, "net_spin_μB": 0, "structure": "One Hf lies between the sites, with 4 N at 2.01 to 2.33 Å. A 4-fold site of Si is empty, 1.77 Å from the Hf. A 3-fold site of N is empty, 3.49 Å from the Hf. The two empty sites are 1.73 Å apart."}}, {"method": "HSE06", "charge": 2, "stable_for_fermi_levels_eV": null, "net_spin_μB": 1, "structure": "One Hf lies 0.41 Å from a 4-fold site of Si, with 4 N at 1.99 to 2.82 Å. A 3-fold site of N is empty, 1.34 Å from the Hf. Its largest moments, in μB, are 0.39 on Si and 0.24 on Hf.", "energy_eV": {"HSE06": -14699.72}, "of_which_Kumagai_Oba_correction_eV": 1.102}, {"method": "HSE06", "charge": 1, "stable_for_fermi_levels_eV": [0.27, 2.15], "net_spin_μB": 0, "structure": "One Hf lies 0.30 Å from a 4-fold site of Si, with 4 N at 1.98 to 2.67 Å. A 3-fold site of N is empty, 1.47 Å from the Hf.", "energy_eV": {"HSE06": -14699.595}, "of_which_Kumagai_Oba_correction_eV": 0.35, "nearest_atoms": ["Hf -0.16 -0.72 0.00", "Si -1.16 1.89 0.00", "Si 1.77 1.50 0.00", "N -0.96 -1.55 -1.61", "N -0.96 -1.54 1.61", "N 1.60 -1.69 0.00"]}, {"method": "HSE06", "charge": 0, "stable_for_fermi_levels_eV": [2.15, 2.94], "net_spin_μB": 1, "structure": "One Hf lies 0.43 Å from a 4-fold site of Si, with 4 N at 2.02 to 2.75 Å. A 3-fold site of N is empty, 1.34 Å from the Hf. Its largest moments, in μB, are 0.27 on Hf, 0.20 on Si and 0.20 on Si.", "energy_eV": {"HSE06": -14697.447}, "of_which_Kumagai_Oba_correction_eV": 0, "nearest_atoms": ["Hf -0.16 -0.65 0.00", "Si 1.75 1.33 0.00", "Si -1.22 1.78 0.00", "N -0.96 -1.57 -1.61", "N -0.96 -1.57 1.61", "N 1.60 -1.75 0.00"]}, {"method": "HSE06", "charge": -1, "stable_for_fermi_levels_eV": [2.94, 4.82], "net_spin_μB": 0, "structure": "One Hf lies 0.52 Å from a 4-fold site of Si, with 4 N at 2.05 to 2.79 Å and 2 Si at 2.55 to 2.63 Å. A 3-fold site of N is empty, 1.26 Å from the Hf.", "energy_eV": {"HSE06": -14694.508}, "of_which_Kumagai_Oba_correction_eV": 0.071, "nearest_atoms": ["Hf -0.17 -0.61 0.00", "Si 1.75 1.20 0.00", "Si -1.24 1.71 0.00", "N -0.95 -1.59 1.62", "N -0.95 -1.59 -1.62", "N 1.61 -1.81 0.00"], "next_state_found": {"method": "HSE06", "higher_by_eV": {"HSE06": 0.23}, "net_spin_μB": 0, "structure": "One Hf lies 0.33 Å from a 4-fold site of Si, with 3 N at 2.01 to 2.06 Å. A 3-fold site of N is empty, 1.41 Å from the Hf."}}, {"method": "HSE06", "charge": -2, "stable_for_fermi_levels_eV": [4.82, 5.49], "net_spin_μB": 1, "structure": "One Hf lies 0.34 Å from a 4-fold site of Si, with 3 N at 2.06 to 2.08 Å and 2 Si at 2.62 Å. A 3-fold site of N is empty, 1.41 Å from the Hf. Its largest moments, in μB, are 0.45 on Hf, 0.10 on Si and 0.10 on Si.", "energy_eV": {"HSE06": -14689.689}, "of_which_Kumagai_Oba_correction_eV": 0.541, "nearest_atoms": ["Hf -0.11 0.69 0.00", "Si 0.13 -1.47 1.45", "Si 0.13 -1.48 -1.45", "N 1.67 1.74 0.01", "N -0.99 1.51 -1.69", "N -0.99 1.51 1.69"], "next_state_found": {"method": "HSE06", "higher_by_eV": {"HSE06": 0.2}, "net_spin_μB": 1, "structure": "One Hf lies 0.61 Å from a 4-fold site of Si, with 4 N at 2.11 to 2.74 Å and 2 Si at 2.43 to 2.62 Å. A 3-fold site of N is empty, 1.19 Å from the Hf. Its largest moments, in μB, are 0.40 on Hf and 0.17 on Si."}}, {"method": "HSE06", "charge": -3, "stable_for_fermi_levels_eV": [5.49, 5.78], "net_spin_μB": 0, "structure": "One Hf lies 0.34 Å from a 4-fold site of Si, with 3 N at 2.05 to 2.09 Å and 2 Si at 2.58 Å. A 3-fold site of N is empty, 1.40 Å from the Hf.", "energy_eV": {"HSE06": -14684.196}, "of_which_Kumagai_Oba_correction_eV": 1.388, "nearest_atoms": ["Hf -0.10 0.69 0.00", "Si 0.14 -1.46 1.40", "Si 0.14 -1.46 -1.40", "N 1.61 1.82 0.01", "N -0.99 1.52 -1.70", "N -0.99 1.52 1.70"], "next_state_found": {"method": "HSE06", "higher_by_eV": {"HSE06": 0.23}, "net_spin_μB": 0, "structure": "One Hf lies 0.43 Å from a 4-fold site of Si, with 4 N at 2.05 to 2.75 Å and 2 Si at 2.57 to 2.61 Å. A 3-fold site of N is empty, 1.38 Å from the Hf. Of the host's other atoms, these have drawn together: Si–Si from 3.00 to 2.46 Å. Of the host's other atoms, these have drawn apart: Si–N from 1.73 to 2.62 Å."}}, {"method": "HSE06", "charge": -4, "stable_for_fermi_levels_eV": null, "net_spin_μB": 1, "structure": "One Hf lies 0.50 Å from a 4-fold site of Si, with 4 N at 2.10 to 2.72 Å and 3 Si at 2.52 to 2.62 Å. A 3-fold site of N is empty, 1.32 Å from the Hf. Of the host's other atoms, these have drawn together: Si–Si from 3.00 to 2.42 Å. Of the host's other atoms, these have drawn apart: Si–N from 1.73 to 2.67 Å. Its largest moments, in μB, are 0.33 on Hf and 0.14 on Si.", "energy_eV": {"HSE06": -14677.958}, "of_which_Kumagai_Oba_correction_eV": 2.615}, {"method": "HSE06", "charge": -5, "stable_for_fermi_levels_eV": null, "net_spin_μB": 0, "structure": "One Hf lies 0.53 Å from a 4-fold site of Si, with 4 N at 2.14 to 2.79 Å and 4 Si at 2.47 to 2.71 Å. A 3-fold site of N is empty, 1.29 Å from the Hf. Of the host's other atoms, these have drawn together: Si–Si from 3.00 to 2.41 Å. Of the host's other atoms, these have drawn apart: Si–N from 1.73 to 2.69 Å.", "energy_eV": {"HSE06": -14671.413}, "of_which_Kumagai_Oba_correction_eV": 4.224}], "search": {"charges_tried": [-5, -4, -3, -2, -1, 0, 1, 2, 3, 4, 5], "r2SCAN_relaxations_in_the_small_cell": 538, "r2SCAN_relaxations_in_the_main_cell": 51, "HSE06_relaxations": 23}, "host_crystal": {"lattice": "relaxed in r²SCAN", "primitive_cell_Å": ["0.0000 0.0000 -2.9056", "3.8027 -6.5865 0.0000", "-7.6055 0.0000 0.0000"], "atoms_Å": ["Si -4.0126 -3.9121 -2.1792", "Si 0.2099 -2.6744 -0.7264", "Si 1.3817 -5.4311 -0.7264", "Si -5.1844 -1.1554 -2.1792", "Si -2.2112 -1.5190 -2.1792", "Si -1.5916 -5.0676 -0.7264", "N -3.8027 -2.1955 -2.1792", "N 0.0000 -4.3910 -0.7264", "N -2.4278 -4.6168 -2.1792", "N -1.3750 -1.9697 -0.7264", "N -4.8211 -4.4109 -0.7264", "N 1.0184 -2.1756 -2.1792", "N 1.4094 -6.3806 -2.1792", "N -5.2121 -0.2059 -0.7264"], "static_permittivity_in_r2SCAN_xx_yy_zz": [7.7, 7.7, 7.7], "supercells": {"small": {"atoms": 84, "nearest_image_Å": 9.6}, "main": {"atoms": 168, "nearest_image_Å": 13.2, "matrix": [[0, 2, 1], [0, 1, -1], [-4, -1, 0]], "k_point": [0.105, -0.188, -0.292]}, "large": {"atoms": 336, "nearest_image_Å": 16.3}}}, "notes_on_the_results": {"notes_with_values_in_HSE06_unless_they_name_another_method": ["Hf_Si(-2) has more electrons than such parts usually hold, near the conduction band, so some may be the host's own.", "Hf_Si(-5) has a state in which atoms of the host have left their sites to take the further electrons, which isn't counted. It would lie under the more positive charges for a Fermi level above 5.63 eV.", "Hf_Si(-4) has a state in which atoms of the host have left their sites to take the further electrons, which isn't counted. It would lie under the more positive charges for a Fermi level above 5.66 eV."]}, "run_times": ["search of many r²SCAN relaxations, four at a time, in the small cell, 15 runs (83 to 84 atoms): 536 to 1,003 s each on 16 vCPUs (AMD EPYC, Intel Xeon).", "r²SCAN relaxation, in the main cell, 54 runs: 42 to 223 s each on 8 vCPUs (AMD EPYC, Intel Xeon).", "HSE06 band edges, in the primitive cell (14 atoms): 13 s on 32 vCPUs (AMD EPYC).", "r²SCAN band edges, in the primitive cell, 2 runs (14 atoms): 4 to 16 s each on 32 vCPUs (AMD EPYC).", "HSE06 relaxation, in the main cell, 24 runs: 5 to 17 s each on one H100.", "r²SCAN relaxation, in the large cell: 35 s on 32 vCPUs (AMD EPYC).", "r²SCAN relaxation, in the large cell, 6 runs: 5 to 8 s each on one H100.", "PBE0 relaxation, in the main cell, 7 runs: 5 to 8 s each on one H100.", "PBE0 band edges, in the primitive cell (14 atoms): 11 s on 32 vCPUs (AMD EPYC)."]}